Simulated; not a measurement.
{"formula": "LaAl2", "space_group": "Fd-3m", "property": "the elastic constants, and the bulk, shear and Young's moduli", "method": {"name": "small strains, starting from the crystal as relaxed in BLYP", "program": "our DFT code", "run_in": "BLYP", "as_run": ["Our DFT code strained the relaxed crystal, in BLYP."], "in_general": "The cell is strained slightly along each independent direction, its atoms are relaxed, and the elastic constants are read from the stresses, in the ground state's own method and magnetic order. The moduli are Hill's means for a dense polycrystal at 0 K. They say how a perfect crystal gives at first, and nothing of when it yields or breaks. Our DFT code, VASP or ABINIT gives the forces and stresses, and our own scripts fit the constants to them. Outside our DFT code they also relax the atoms, and they correct VASP's stress for its cutoff."}, "notes": ["Our DFT code strained the relaxed crystal, in BLYP."], "values": {"bulk_modulus_in_GPa": 57, "shear_modulus_in_GPa": 36, "Young's_modulus_in_GPa": 90}, "structure": {"origin_choice": 2, "cell": {"a": 8.289}, "sites": [["La", "8a", 0.125, 0.125, 0.125], ["Al", "16d", 0.5, 0.5, 0.5]], "relaxed_in": "BLYP", "starting_structure": "a calculated one from the Materials Project"}, "notes_on_the_results": {"notes": ["Elastic constants in GPa (atoms relaxed under strains of about 2%): C₁₁ = 116, C₁₂ = 28.3, C₄₄ = 32.1.", "A polycrystal, by Hill's mean: bulk modulus 57.5 GPa, shear modulus 36.3 GPa, Young's modulus 90.0 GPa, Poisson's ratio 0.24."]}, "run_times": {"this_calculation": ["Our DFT code, BLYP relaxation in a fixed cell for the elastic constants, 2 runs (6 atoms, 12×12×12 k-mesh): 8 s (2 steps) and 15 s (3 steps) on 16 vCPUs."]}}